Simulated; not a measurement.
{"formula": "LiTaO3", "space_group": "Pnma", "property": "point defect", "of": {"defect": "interstitial O"}, "method": {"name": "HSE06 supercell at one k-point, with the atoms held where r²SCAN left them after a search in PBEsol, and corrected for its size", "program": "VASP 6.6.1, with our DFT code for the band gap and the permittivities, and pydefect 0.10.1 for the correction"}, "notes": ["Charges from +2 to −2 were calculated, in a supercell of 80 atoms whose images lie 9.9 Å apart. There, at one mean-value k-point, away from Γ, VASP relaxed 16 defect structures with PBEsol, and then, with r²SCAN, the best at each charge that the defect held. A relaxation stops, often at its first step in the second functional, once it is predicted to gain under 4 meV more in the first or 8 meV in the second, and that gain is counted. One that runs out of steps may have up to 50 meV left. The size correction (after Kumagai and Oba) uses a static permittivity of 19 to 76 by axis.", "Only its likeliest places were calculated, so a lower one may have been missed. Only the nearest neighbours are listed, so longer bonds may be left out.", "In such a compound of Ta, HSE06's gap may be too wide as well as too narrow, and the levels' depths err with it.", "The remaining notes are on the crystal's structure and ground state.", "In a wide-gap oxide of Ti, V, Nb, Ta, Mo or W, the gap in r²SCAN is typically 0 to 15% below the measured edge of absorption, by our tests."], "caution": "Some of these results are doubtful; see the notes after them.", "values": {"host_band_gap_eV": 4.24, "stable_charges": [2, 0, -2], "transition_levels": [{"charges": "+2/0", "above_valence_band_eV": 1.18, "below_conduction_band_eV": 3.06}, {"charges": "0/-2", "above_valence_band_eV": 2.27, "below_conduction_band_eV": 1.97}]}, "structure": {"cell": {"a": 5.076, "b": 8.499, "c": 4.702}, "sites": [["Li", "4a", 0, 0, 0], ["Ta", "4c", 0.0564, 0.25, 0.4431], ["O", "4c", 0.3917, 0.25, 0.6924], ["O", "8d", 0.2022, 0.6023, 0.7068]], "relaxed_in": "r²SCAN", "starting_structure": "a calculated one from the Materials Project"}, "ground_state": {"method": "r²SCAN", "program": "our DFT code", "energy_above_hull_meV_per_atom": 111, "magnetic_order": "none"}, "notes_on_the_results": {"notes": ["VASP then ran HSE06 on five of the defect's structures and on the perfect cell, with the atoms held. Those are the states that were stable in r²SCAN or might become so, and the hybrid hasn't tested any other charge. The valence-band top is the perfect cell's highest level, moved by r²SCAN's step from its k-point to the true top, and the gap of 4.2 eV is HSE06's by our DFT code. These values leave out spin–orbit coupling, which hardly changes the ground state's gap.", "As the Fermi level rises through the gap, the defect's charge goes from +2 to 0, then −2. (+2/0) lies 1.18 eV above the valence-band top and 3.06 eV below the conduction-band bottom. It takes more than one electron at once (negative U), and there the charge +1 lies 0.22 eV higher. (0/−2) lies 2.27 eV above the valence-band top and 1.97 eV below the conduction-band bottom. It takes more than one electron at once (negative U), and there the charge −1 lies 0.24 eV higher.", "Counting from the valence-band top, the study from r²SCAN's energies, in the same gap, has (+2/0) at 1.09 eV; (0/−2) at 2.25 eV.", "At a charge of −2, it has 2 Ta at 1.94 to 1.97 Å, 3 Li at 2.18 to 2.23 Å and 3 O at 2.19 to 2.32 Å, and 2 O atoms have moved 0.5 to 0.7 Å away from it. At a charge of 0, it has 1 O at 1.45 Å. At a charge of +2, it has 2 O at 1.48 Å.", "At a charge of +1, HSE06 leaves a force of 1.7 eV/Å, net of any in the perfect cell, on an atom of a localised state that misses being stable by 0.22 eV, so that state might gain up to some tenths of an eV by relaxing.", "The remaining notes are on the crystal's structure and ground state.", "The crystal lies 111 meV per atom above another structure of this formula, a measured one (COD 2101846) in space group R3c."], "on_the_method": {"known_error": "This sort of defect wasn't checked systematically, but donors' levels deeper than 0.1 eV were 0.3 eV from measured ones on average, and anion vacancies' 0.5 eV."}}, "run_times": {"this_property": ["Our DFT code, r²SCAN single point (20 atoms, 48 k-points): 11 s on 4 vCPUs (AMD EPYC).", "Our DFT code, HSE06 single point (20 atoms, 32 k-points): 26 s on 16 vCPUs (AMD EPYC).", "Our DFT code, r²SCAN single point with band energies (20 atoms, 108 k-points, bands at 4 k-points): 16 s on 4 vCPUs (Intel Xeon Platinum 8488C).", "Our DFT code, r²SCAN DFPT Γ-point phonons, permittivity and Born charges with their ground state (20 atoms, 48 k-points, 192-point k-mesh for the field's response in a reduced basis): 4.0 min on 16 vCPUs (AMD EPYC).", "pydefect, finite-size charge corrections, 19 runs: 2 to 3 s each on 4 vCPUs, summing to 42 s.", "Its runs, timed or not, include those on the perfect crystal, and the semilocal search for the defect's structures."]}}